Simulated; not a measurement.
{"material": "amorphous SiO₂/largely crystalline HfO₂ with an oxide layer of 75% Al and 25% Ho", "family": "dipole layers between amorphous silica and largely crystalline hafnia", "design": {"dopant": "Al", "codopant": "Ho", "share": 25}, "added_cations_1e14_per_cm2": {"Al": 5.44, "Ho": 1.81}, "method": "Learned potentials made this structure. NEP89 quenched the two films, and PET-MAD relaxed them, and then, with every mass set to 25 u, melted the middle of the stack at 5000 K, held it at 3200 K for 4.5 ps, cooled it to 1400 K in 9 ps and then to 100 K, and relaxed it. r²SCAN in our DFT code at 500 eV (PAW, Γ point, dipole correction) then relaxed it for up to 12 steps, towards 0.12 eV/Å. Atoms tagged 0 stayed where the potentials put them, and those tagged 2 moved as one body. The undoped stacks' and crystalline oxides' values were calculated beforehand in our DFT code, with the same PAW files. A threshold shift is the vacuum step of a blank, which is the same stack with a layer of HfO₂, less this stack's. The learned potential is poor for open 4f shells, so it melted Y in place of Ho, and only the DFT relaxation tells the two apart. There Ho is trivalent, with its 4f electrons held in the core, so their levels are left out of the gap.", "check_against_measurements": "This method missed its check: for six elements, differences between mean shifts were 0.32 V off, where 0.25 was allowed and predicting no change gives 0.44. That supports a large change's direction, and not its size. The other quantities are unchecked. Measured with Al alone, in other stacks: +40 mV for each 10¹⁴/cm² (Suarez-Segovia et al., IEEE Electron Device Letters), and +0.12 V for 0.56 nm of its oxide (Zheng et al., IEEE Transactions on Electron Devices, 2022). No measured shift was compared for Ho.", "limits": "There is no silicon channel, gate metal or fixed charge, and the layer was put at the interface by hand. The potentials have no explicit long-range electrostatics. PET-MAD's energies favour large dipoles more than r²SCAN's do, so it probably exaggerates differences between layers. The slab's free faces can set its gap. The melt's height is fixed by an assumed volume for each oxide, which the added thickness mostly repeats.", "note": "This is one small glass. Its step scatters from glass to glass by 0.6 to 1.2 V, depending on the layer, so only the mean of many is a prediction. A state's shares are as our DFT code divides it among the atoms, and another division would give other shares.", "caution": "Some of these results are doubtful; see the notes after them.", "zero_of_the_shifts": "The blank only adds HfO₂ to HfO₂, which should shift nothing, yet its vacuum step lies 0.26 ± 0.05 V from that of the stack with no layer, for an unknown cause. So the zero of these shifts is unsure by about that much, and those from the blank were mostly more negative than the measured ones.", "threshold_shift_of_all_cells_V": {"mean": 0.084, "standard_error": 0.072, "cells": 127, "mean_from_the_stack_with_no_layer": 0.348}, "r2SCAN": {"vacuum_step_hafnia_less_silica_eV": -2.079, "slab_gap_eV": 4.238, "highest_filled_state_shares": {"O": 0.95, "Si": 0.01, "Hf": 0.02, "Al": 0.02, "Ho": 0.01}, "lowest_empty_state_shares": {"O": 0.4, "Si": 0.0, "Hf": 0.6, "Al": 0.0, "Ho": 0.0}, "threshold_shift_V": 1.532, "largest_force_left_eV_per_angstrom": 0.373, "dopants": {"Al": {"effective_coordination_number": 4.42, "oxygen_bond_angstrom": 1.828, "share_of_its_oxygens_on_Si": 0.23, "share_of_its_oxygens_on_Hf": 0.68}, "Ho": {"effective_coordination_number": 4.76, "oxygen_bond_angstrom": 2.223, "share_of_its_oxygens_on_Si": 0.5, "share_of_its_oxygens_on_Hf": 0.5}}, "Si_O_Si_bridges": 41, "oxygens_on_one_Si": 14, "O_O_bonds": 0}, "structure_from_the_learned_potentials": {"cell_angstrom": [10.5, 10.5, 29.0], "elements": "O O Si Si O O O O O Si O O O Si Si Si O O Si O Si O O Si O Si O Si O O O O O O O Si Si O Si O Si Si Si O O O Si Si O Si O O O O Si O O Si O O O O O O Si O O O O O Si O Hf O O O O Hf Hf Hf O O O O O Hf O Hf O Hf O O O O Hf Hf O O Hf O O O Hf Hf Hf O O O O Hf O O Hf O O Hf Hf O O O O O O O O Hf O Hf O O O O Hf O O O Hf Hf O Hf O O Hf O Al Al O O Ho O O Al O Al O O O O O Al Al O O Ho", "tags": "01011100010100111110101100111011011000000010000101000001101110110101001122121222111121212111222212121112122211222112112212211112111212212221121211111111111111111111", "positions_angstrom": [[4.548, 9.423, 6.474], [9.933, 3.667, 9.39], [1.286, 8.733, 9.084], [0.458, 2.539, 9.956], [3.939, 0.601, 16.914], [3.587, 0.216, 10.539], [8.358, 1.677, 8.645], [8.595, 7.397, 7.938], [8.01, 4.345, 7.75], [4.671, 6.106, 10.43], [7.079, 8.586, 5.985], [10.065, 1.712, 10.998], [4.397, 6.359, 8.862], [4.321, 5.8, 7.365], [3.893, 7.842, 12.718], [5.49, 9.383, 14.595], [8.997, 8.607, 10.243], [7.754, 7.439, 12.238], [5.688, 6.765, 15.898], [0.946, 1.65, 8.627], [9.359, 7.283, 9.374], [2.76, 8.645, 8.396], [5.908, 1.281, 9.861], [3.737, 1.223, 15.42], [8.089, 6.135, 5.759], [7.242, 4.876, 6.405], [5.277, 8.49, 13.249], [4.312, 1.568, 9.964], [2.748, 8.997, 12.609], [6.336, 0.711, 5.503], [4.243, 7.454, 11.201], [3.576, 5.05, 10.891], [6.229, 2.314, 7.542], [3.092, 6.786, 13.68], [2.112, 1.365, 15.225], [0.662, 1.818, 7.016], [0.393, 9.435, 6.409], [3.767, 2.085, 8.477], [6.037, 2.273, 5.944], [2.039, 2.406, 6.44], [8.977, 3.139, 8.214], [6.831, 1.205, 8.543], [2.411, 10.167, 11.504], [0.237, 0.528, 6.11], [6.647, 10.227, 7.922], [4.456, 2.57, 5.804], [3.451, 2.866, 7.059], [8.676, 8.693, 11.837], [1.895, 8.942, 5.967], [2.988, 3.705, 11.544], [9.952, 2.892, 6.931], [6.951, 3.549, 5.433], [3.434, 4.455, 7.341], [9.718, 8.455, 5.816], [8.378, 7.651, 6.351], [4.122, 2.604, 11.182], [1.676, 3.27, 10.694], [3.227, 8.516, 6.822], [8.225, 10.207, 12.088], [2.727, 3.954, 13.102], [1.578, 0.669, 12.416], [3.613, 6.975, 6.495], [4.934, 5.434, 15.38], [6.204, 5.733, 10.818], [6.135, 9.835, 6.424], [8.764, 6.053, 10.26], [0.512, 7.299, 9.26], [10.119, 8.748, 12.724], [0.296, 9.447, 8.022], [5.799, 5.492, 6.799], [7.683, 5.956, 11.501], [1.327, 9.507, 10.478], [1.528, 0.26, 22.037], [5.363, 9.014, 21.558], [7.864, 5.366, 18.547], [0.16, 0.263, 23.51], [1.34, 9.222, 18.019], [9.365, 2.009, 23.138], [1.528, 7.26, 22.036], [9.365, 9.008, 23.14], [1.26, 7.328, 19.902], [9.405, 7.429, 18.93], [7.251, 6.717, 15.393], [6.966, 9.926, 14.901], [5.408, 7.263, 23.516], [5.726, 5.546, 19.219], [8.22, 0.259, 23.566], [2.357, 7.35, 18.171], [2.64, 2.01, 21.754], [10.028, 5.419, 19.353], [9.35, 3.434, 18.793], [7.245, 3.877, 16.184], [0.161, 7.262, 23.511], [8.22, 3.76, 23.564], [4.112, 9.008, 23.141], [6.777, 7.26, 22.042], [1.243, 3.739, 19.886], [0.113, 5.515, 21.553], [10.081, 0.433, 12.443], [7.888, 2.01, 21.754], [5.025, 8.231, 15.696], [9.378, 0.301, 19.337], [2.806, 4.056, 18.117], [1.528, 3.76, 22.037], [5.655, 9.082, 19.315], [8.219, 7.259, 23.567], [5.408, 0.262, 23.515], [7.889, 5.511, 21.753], [1.036, 5.36, 18.047], [0.141, 2.006, 19.469], [7.891, 9.009, 21.754], [5.409, 3.762, 23.516], [4.112, 5.509, 23.142], [4.355, 0.199, 19.702], [8.997, 0.759, 16.782], [4.113, 2.008, 23.143], [0.282, 1.756, 15.915], [6.391, 7.313, 19.977], [0.114, 9.014, 21.554], [5.362, 5.514, 21.559], [6.74, 0.3, 19.885], [0.16, 3.761, 23.509], [2.968, 3.76, 23.564], [9.354, 8.592, 15.858], [9.548, 5.986, 16.522], [5.392, 2.002, 19.41], [3.421, 2.339, 18.954], [6.777, 0.259, 22.043], [10.29, 3.614, 15.722], [6.398, 3.752, 19.965], [1.179, 1.757, 17.765], [2.968, 0.259, 23.565], [2.82, 0.213, 18.453], [0.113, 2.014, 21.552], [2.641, 9.01, 21.75], [1.351, 0.304, 19.991], [9.364, 5.51, 23.139], [6.776, 3.76, 22.042], [5.362, 2.015, 21.558], [8.231, 7.362, 17.147], [7.016, 1.988, 18.108], [2.967, 7.259, 23.564], [10.496, 9.076, 19.483], [2.64, 5.51, 21.752], [8.605, 10.147, 15.426], [0.722, 5.358, 16.21], [2.405, 4.503, 16.096], [1.708, 7.131, 16.327], [8.6, 4.94, 14.741], [5.006, 3.957, 17.807], [7.272, 9.247, 17.936], [7.767, 3.628, 17.911], [9.768, 0.683, 14.418], [2.558, 5.168, 14.315], [4.393, 0.073, 14.473], [5.982, 6.759, 17.52], [3.613, 5.763, 18.871], [0.741, 5.748, 14.398], [4.569, 2.591, 15.319], [5.45, 3.858, 16.06], [7.929, 0.425, 18.278], [8.035, 4.914, 12.664], [3.858, 8.646, 18.446], [0.878, 7.918, 14.447]]}, "structure_after_r2SCAN": {"cell_angstrom": [10.5, 10.5, 29.0], "elements": "O O Si Si O O O O O Si O O O Si Si Si O O Si O Si O O Si O Si O Si O O O O O O O Si Si O Si O Si Si Si O O O Si Si O Si O O O O Si O O Si O O O O O O Si O O O O O Si O Hf O O O O Hf Hf Hf O O O O O Hf O Hf O Hf O O O O Hf Hf O O Hf O O O Hf Hf Hf O O O O Hf O O Hf O O Hf Hf O O O O O O O O Hf O Hf O O O O Hf O O O Hf Hf O Hf O O Hf O Al Al O O Ho O O Al O Al O O O O O Al Al O O Ho", "tags": "01011100010100111110101100111011011000000010000101000001101110110101001122121222111121212111222212121112122211222112112212211112111212212221121211111111111111111111", "positions_angstrom": [[4.548, 9.423, 6.474], [9.946, 3.659, 9.395], [1.286, 8.733, 9.084], [0.502, 2.56, 9.952], [3.715, 1.033, 16.713], [3.494, 0.476, 10.623], [8.358, 1.677, 8.645], [8.595, 7.397, 7.938], [8.01, 4.345, 7.75], [4.752, 6.13, 10.402], [7.079, 8.586, 5.985], [10.148, 1.693, 11.0], [4.397, 6.359, 8.862], [4.321, 5.8, 7.365], [4.197, 8.05, 12.536], [5.331, 9.876, 14.455], [8.985, 8.582, 10.265], [7.774, 7.343, 12.22], [5.496, 7.183, 15.746], [0.946, 1.65, 8.627], [9.36, 7.281, 9.366], [2.76, 8.645, 8.396], [5.91, 1.293, 9.869], [3.544, 1.671, 15.226], [8.089, 6.135, 5.759], [7.242, 4.876, 6.405], [5.385, 8.984, 13.087], [4.342, 1.708, 9.969], [2.882, 9.001, 12.364], [6.336, 0.711, 5.503], [4.678, 7.585, 11.099], [3.482, 5.303, 10.933], [6.229, 2.314, 7.542], [3.426, 6.973, 13.488], [1.936, 1.911, 15.035], [0.662, 1.818, 7.016], [0.393, 9.435, 6.409], [3.767, 2.085, 8.477], [6.037, 2.273, 5.944], [2.039, 2.406, 6.44], [8.977, 3.139, 8.214], [6.831, 1.205, 8.543], [2.348, 10.262, 11.475], [0.237, 0.528, 6.11], [6.647, 10.227, 7.922], [4.456, 2.57, 5.804], [3.451, 2.866, 7.059], [8.682, 8.632, 11.864], [1.895, 8.942, 5.967], [3.031, 3.87, 11.527], [9.952, 2.892, 6.931], [6.951, 3.549, 5.433], [3.434, 4.455, 7.341], [9.718, 8.455, 5.816], [8.378, 7.651, 6.351], [4.242, 2.877, 11.075], [1.725, 3.287, 10.724], [3.227, 8.516, 6.822], [8.168, 10.123, 12.169], [2.873, 4.094, 13.104], [1.477, 0.48, 12.599], [3.613, 6.975, 6.495], [4.73, 5.798, 15.308], [6.237, 5.576, 10.751], [6.135, 9.835, 6.424], [8.788, 6.016, 10.209], [0.512, 7.299, 9.26], [10.134, 8.748, 12.711], [0.296, 9.447, 8.022], [5.799, 5.492, 6.799], [7.708, 5.869, 11.431], [1.315, 9.58, 10.434], [1.363, 0.808, 21.885], [5.198, 9.563, 21.406], [7.783, 5.893, 18.373], [-0.006, 0.812, 23.358], [1.172, 9.715, 17.858], [9.2, 2.558, 22.985], [1.362, 7.808, 21.884], [9.2, 9.557, 22.988], [1.109, 7.857, 19.752], [9.278, 7.934, 18.717], [7.039, 7.125, 15.218], [6.701, 10.578, 14.867], [5.243, 7.811, 23.364], [5.551, 6.09, 19.068], [8.055, 0.808, 23.414], [2.202, 7.867, 17.984], [2.475, 2.558, 21.601], [9.874, 5.941, 19.197], [9.197, 3.932, 18.686], [7.073, 4.348, 16.132], [-0.005, 7.811, 23.358], [8.054, 4.309, 23.412], [3.947, 9.557, 22.989], [6.611, 7.809, 21.89], [1.085, 4.286, 19.72], [-0.053, 6.064, 21.401], [9.966, 0.478, 12.464], [7.723, 2.559, 21.602], [4.836, 8.651, 15.475], [9.221, 0.812, 19.183], [2.599, 4.557, 18.042], [1.362, 4.309, 21.884], [5.495, 9.615, 19.167], [8.054, 7.808, 23.415], [5.243, 0.81, 23.363], [7.724, 6.06, 21.601], [0.832, 5.918, 17.835], [-0.016, 2.501, 19.308], [7.725, 9.558, 21.602], [5.243, 4.31, 23.364], [3.947, 6.058, 22.99], [4.212, 0.725, 19.526], [8.799, 1.411, 16.674], [3.948, 2.557, 22.991], [0.114, 2.292, 15.748], [6.229, 7.837, 19.826], [-0.052, 9.563, 21.402], [5.197, 6.063, 21.407], [6.587, 0.849, 19.769], [-0.006, 4.31, 23.356], [2.802, 4.309, 23.412], [8.983, 9.268, 15.928], [9.485, 6.606, 16.091], [5.209, 2.544, 19.273], [3.219, 2.81, 18.82], [6.612, 0.808, 21.891], [10.14, 4.153, 15.542], [6.292, 4.303, 19.802], [0.995, 2.25, 17.597], [2.803, 0.808, 23.413], [2.658, 0.708, 18.296], [-0.053, 2.563, 21.399], [2.476, 9.559, 21.598], [1.194, 0.818, 19.838], [9.199, 6.058, 22.986], [6.611, 4.309, 21.89], [5.196, 2.564, 21.406], [8.108, 7.86, 16.917], [6.822, 2.506, 17.991], [2.802, 7.808, 23.411], [10.335, 9.574, 19.314], [2.475, 6.059, 21.6], [8.347, 10.781, 15.368], [0.667, 5.882, 15.943], [2.333, 4.873, 16.059], [1.692, 7.627, 16.086], [8.374, 5.32, 14.66], [4.824, 4.392, 17.743], [7.042, 9.803, 17.823], [7.599, 4.135, 17.862], [9.567, 1.153, 14.299], [2.825, 5.387, 14.281], [4.127, 0.467, 14.268], [5.776, 7.224, 17.359], [3.449, 6.284, 18.732], [1.087, 6.061, 14.162], [4.477, 2.986, 15.188], [5.296, 4.236, 16.022], [7.742, 0.959, 18.166], [8.046, 4.84, 12.598], [3.692, 9.147, 18.321], [1.398, 8.116, 13.947]]}, "notes_on_the_results": {"known_limit": "Where our DFT code holds a lanthanide's 4f shell in the core, it uses pslibrary's PAW files with an added f projector. That projector was set by agreement with VASP, so a repeat in VASP isn't wholly independent. "}, "run_times": ["melt and quench of 2 cells with the learned potential PET-MAD, 64 runs (164 atoms): 3,241 to 6,886 s each on 4 vCPUs (AMD EPYC, Intel Xeon).", "r²SCAN relaxation in our DFT code, 128 runs (164 atoms): 120 to 968 s each on 16 vCPUs (AMD EPYC, Intel Xeon).", "HSE06 single point in our DFT code, 4 runs (164 atoms): 566 to 756 s each on 16 vCPUs (AMD EPYC, Intel Xeon)."]}